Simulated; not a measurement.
{"formula": "CuGaO2", "space_group": "R-3m", "property": "point defect", "of": {"defect": "Ni on Cu's site"}, "method": {"name": "DD-RSH-CAM supercell at one k-point, with the atoms held where r²SCAN left them after a search in PBEsol, and corrected for its size", "program": "VASP 6.6.1, with our DFT code for the band gap and the permittivities, and pydefect 0.10.1 for the correction", "known_error": "Only four levels of V to Ni in semiconductors were checked, which were 0.5 eV from measured ones on average and up to 1.2."}, "notes": ["Charges from +3 to −1 were calculated, in a supercell of 80 atoms whose images lie 10.3 Å apart. There, at one mean-value k-point, away from Γ, VASP relaxed 19 defect structures with PBEsol, and then, with r²SCAN, the best at each charge that the defect held. A relaxation stops, often at its first step in the second functional, once it is predicted to gain under 4 meV more in the first or 8 meV in the second, and that gain is counted. One that runs out of steps may have up to 50 meV left. The size correction (after Kumagai and Oba) uses a static permittivity of 6.9 to 11.3 by axis.", "Where Ni has a partly filled d or f shell, its levels are less sure, since its structures and spins are r²SCAN's, and a hybrid too can misplace such a shell.", "Only the nearest neighbours are listed, so longer bonds may be left out.", "The remaining notes are on the crystal's structure and ground state.", "r²SCAN puts Cu's and Ag's filled d levels too high, so such a compound's gap is typically 0.8 to 1.5 eV too narrow, and can close."], "values": {"host_band_gap_eV": 3.18, "stable_charges": [1, 0], "transition_levels": [{"charges": "+1/0", "above_valence_band_eV": 2.18, "below_conduction_band_eV": 0.99}]}, "structure": {"cell": {"a": 2.966, "c": 17.149}, "sites": [["Cu", "3a", 0, 0, 0], ["Ga", "3b", 0, 0, 0.5], ["O", "6c", 0, 0, 0.1079]], "relaxed_in": "r²SCAN", "starting_structure": "a calculated one from the Materials Project"}, "ground_state": {"method": "r²SCAN", "program": "our DFT code", "energy_above_hull_meV_per_atom": 0, "magnetic_order": "none"}, "notes_on_the_results": {"notes": ["VASP then ran DD-RSH-CAM on three of the defect's structures and on the perfect cell, with the atoms held. Those are the states that were stable in r²SCAN or might become so, and the hybrid hasn't tested any other charge. The valence-band top is the perfect cell's highest level, moved by r²SCAN's step from its k-point to the true top, and the gap of 3.2 eV is DD-RSH-CAM's by our DFT code. DD-RSH-CAM's share of exact exchange falls from 100% at short range to 18% at long range, which is the inverse of the crystal's electronic permittivity, and is half way between at 0.3 Å. In our tests DD-RSH-CAM gives Cu₂O its measured gap, but makes those of CuCl, CuBr and CuI 0.5 to 0.8 eV too wide.", "As the Fermi level rises through the gap, the defect's charge goes from +1 to 0. (+1/0) lies 2.18 eV above the valence-band top and 0.99 eV below the conduction-band bottom. No negative state was found to be stable in the gap (though the crossing (0/−1) lies only 0.36 eV inside the conduction band).", "Counting from the valence-band top, the study from r²SCAN's energies, in HSE06's gap of 2.5 eV, has (+1/0) at 0.98 eV; (0/−1) at 2.14 eV. That puts (+1/0) 1.47 eV and (0/−1) 0.31 eV below HSE06's conduction-band bottom.", "At a charge of +1, with two unpaired electrons and 60% of the atoms' spin on one Ni, it has 2 O at 1.86 Å, where Cu had 2 O at 1.85 Å. At a charge of 0, with one unpaired electron and 73% of the atoms' spin on one Ni, it has 2 O at 1.85 Å, where Cu had 2 O at 1.85 Å."]}, "run_times": {"this_property": ["Our DFT code, r²SCAN DFPT permittivity and Born charges with their ground state (4 atoms, 432 k-points, further k-points of its own for the field's response): 43 s on 4 vCPUs (AMD EPYC 7R43).", "Our DFT code, RPA@r²SCAN dielectric matrix at one q-point with its ground state (4 atoms, 16 k-points, 391 empty bands, 150 eV screening cutoff): 3 s on 4 vCPUs (AMD EPYC).", "Our DFT code, DD-RSH-CAM single point (4 atoms, 432 k-points): 26 s on 16 vCPUs (AMD EPYC).", "Our DFT code, DD-RSH-CAM's screened stand-in single point with band energies (4 atoms, 432 k-points, bands at 2 k-points): 34 s on 16 vCPUs (AMD EPYC).", "Our DFT code, r²SCAN single point (4 atoms, 256 k-points): 2 s on 4 vCPUs (AMD EPYC).", "Our DFT code, HSE06 single point with band energies (4 atoms, 432 k-points, bands at 2 k-points): 19 s on 16 vCPUs (AMD EPYC).", "Our DFT code, r²SCAN single point with band energies (4 atoms, 400 k-points, bands at 4 k-points): 3 s on 4 vCPUs (AMD EPYC).", "Our DFT code, r²SCAN DFPT Γ-point phonons, permittivity and Born charges with their ground state (4 atoms, 432 k-points, further k-points of its own for the field's response): 21 s on 4 vCPUs (AMD EPYC).", "pydefect, finite-size charge corrections, 20 runs: 2 to 4 s each on 4 vCPUs, summing to 56 s.", "Its runs, timed or not, include those on the perfect crystal, and the semilocal search for the defect's structures."]}}